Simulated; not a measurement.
{"material": "amorphous Sc₀.₆Zr₀.₄O₁.₇ on monolayer WSe₂", "family": "amorphous insulators on monolayer channels", "design": {"channel": "WSe2", "host": "Sc", "guest": "Zr", "share": 0.4, "nitrogen": 0}, "what": "one periodic stack of amorphous Sc₀.₆Zr₀.₄O₁.₇ and monolayer WSe₂, with two interfaces", "formula": "Sc28W12Zr19H8O84Se24", "method": "A stack is periodic, with one perfect trigonal prismatic sheet of 12 formula units between the two faces of a film of the insulator. The film was melted and quenched alone by the learned potential PET-MAD, with every mass set to 25 u, and four hydrogens on each face, which extra anions balance (two H₂O in an oxide). Restraints kept it within 21 Å, the anions apart, and each hydrogen on an anion near its face. That potential, with D3's dispersion, laid the sheet on the film and set the stack's height. Then r²SCAN+rVV10 relaxed its atoms for up to about eight steps at Γ, and r²SCAN at one other k-point lined up the sheet and the film's middle by the potentials at their atoms. The insulator's edges are medians over 6 cells of the glass alone, which PET-MAD quenched and r²SCAN relaxed. They are from PBE0 with 1/ε∞ of exact exchange, in one snapshot of PET-MAD's zero-point and 300 K vibrations. The sheet is cut from the 2H crystal, as r²SCAN+rVV10 relaxes that. Its edges are the free sheet's in HSE06, each moved as spin–orbit coupling moves r²SCAN's. The code is our DFT code, but for the crystal, the spin–orbit shifts and the glass's ε∞, which are VASP's.", "check_against_measurements": {"summary": "This method failed its check, against 20 barriers for holes by photoemission on MoS₂ and WS₂ of one or more layers. A change of insulator was 1.31 eV off (root mean square), where 0.5 was allowed and predicting no change gives 1.28. The values were 1.0 eV off, and the worst, one each of TiO₂ and ZnO, 2.5 eV. Three changes of channel on silica were 0.95 eV off, against 0.57. Six conduction edges by internal photoemission were from 0.4 eV too low to 1.4 eV too high. These figures are from before hydrogen was tethered to the anions in the melt. The channel's gap, which the barrier for electrons subtracts, is unchecked, as are the density, the permittivity and the bonds.", "properties": {}}, "caveats": ["The barriers rest on the dipoles of the film's faces, which the potential and the assumed amount of hydrogen set, and the standard errors leave that out. The potential feels no long-range field, and nothing keeps a film unpolarised. So a stack's barriers are for the film's middle, between faces whose own can differ by 2 eV. An insulator that is grown on a sheet may meet it quite differently, and its screening of the sheet's gap isn't included.", "A stack has a gap if r²SCAN gives it over 0.3 eV at its one k-point. The others are averaged in, and the mean is unsound if they are the majority.", "By our own rule, a cell is partly crystallised if its cations' strongest Bragg peak is over half a perfect crystal's. Glassy ones have 0.15 to 0.4 of it, and some lie between.", "The hybrid's gaps of these glasses can miss those of real films by about 2 eV either way. Silica's is 9.9 eV against a measured 8.9 (Afanas'ev and Stesmans, 2000).", "The quick quench leaves defects in some films, such as molecules of water, or silicon with under four anions."], "this_stack": {"electron_barrier_ev": 1.71, "hole_barrier_ev": 2.163, "r2scan_gap_at_one_k_point_ev": 2.238}, "mean_of_all_stacks": {"electron_barrier_ev": 1.567, "hole_barrier_ev": 2.307, "percent_with_a_gap": 100.0}, "partly_crystallised": false, "strongest_bragg_peak_of_the_cations": 0.239, "closest_pair_across_without_hydrogen": {"atoms": "Se–O", "angstrom": 2.94}, "hydrogens_on_no_anion": 0, "oxygens_with_two_or_more_hydrogens": 0, "quench_ps": 14.4, "structure_from_learned_potential": {"lattice_angstrom": [[11.424, 0.0, 0.0], [-5.712, 9.894, 0.0], [0.0, 0.0, 23.089]], "sites_fractional": [["W", 0.1686, 0.6912, 0.0684], ["Se", 0.8369, 0.3596, 0.9979], ["Se", 0.8374, 0.3615, 0.1425], ["W", 0.3384, 0.0278, 0.0691], ["Se", 0.0028, 0.6918, 0.9962], ["Se", 0.0037, 0.6941, 0.1406], ["W", 0.1717, 0.1937, 0.0691], ["Se", 0.8358, 0.8605, 0.9966], ["Se", 0.8379, 0.8611, 0.1392], ["W", 0.3373, 0.5263, 0.069], ["Se", 0.006, 0.1979, 0.9988], ["Se", 0.0043, 0.1934, 0.1414], ["W", 0.5037, 0.8583, 0.069], ["Se", 0.1701, 0.5252, 0.9968], ["Se", 0.1716, 0.5278, 0.1416], ["W", 0.5045, 0.3599, 0.0698], ["Se", 0.1723, 0.027, 0.9969], ["Se", 0.1695, 0.0253, 0.1406], ["W", 0.6696, 0.6927, 0.0686], ["Se", 0.3388, 0.3597, 0.9972], ["Se", 0.3365, 0.3592, 0.141], ["W", 0.8372, 0.0281, 0.0688], ["Se", 0.5032, 0.6923, 0.9965], ["Se", 0.5039, 0.6923, 0.141], ["W", 0.6712, 0.1941, 0.0706], ["Se", 0.3374, 0.8596, 0.9972], ["Se", 0.3356, 0.8582, 0.139], ["W", 0.8372, 0.5268, 0.0693], ["Se", 0.5071, 0.1946, 0.9984], ["Se", 0.5035, 0.193, 0.142], ["W", 0.0039, 0.8594, 0.0678], ["Se", 0.6704, 0.5259, 0.997], ["Se", 0.6709, 0.5278, 0.1412], ["W", 0.004, 0.362, 0.0703], ["Se", 0.6688, 0.0271, 0.9984], ["Se", 0.6701, 0.025, 0.1416], ["O", 0.2897, 0.6678, 0.3701], ["O", 0.6377, 0.0689, 0.468], ["O", 0.349, 0.6794, 0.5195], ["O", 0.8314, 0.3038, 0.4295], ["Sc", 0.4711, 0.8332, 0.3456], ["O", 0.2222, 0.7188, 0.7481], ["Zr", 0.5609, 0.1628, 0.532], ["Zr", 0.4559, 0.3226, 0.6343], ["O", 0.7926, 0.7523, 0.2654], ["Zr", 0.7615, 0.5447, 0.559], ["O", 0.0359, 0.1764, 0.6742], ["O", 0.1095, 0.9835, 0.4652], ["Zr", 0.1488, 0.5892, 0.5539], ["Sc", 0.2538, 0.9035, 0.7698], ["O", 0.5302, 0.7241, 0.2951], ["Zr", 0.9002, 0.7799, 0.7754], ["O", 0.0894, 0.8893, 0.8188], ["O", 0.7703, 0.8825, 0.7655], ["Zr", 0.9146, 0.7717, 0.3402], ["Zr", 0.6048, 0.9269, 0.6208], ["O", 0.7753, 0.9267, 0.467], ["Sc", 0.1352, 0.6986, 0.3832], ["O", 0.7087, 0.0987, 0.764], ["O", 0.8917, 0.3785, 0.7158], ["Sc", 0.8031, 0.2721, 0.8119], ["Sc", 0.6288, 0.1464, 0.3899], ["O", 0.3954, 0.5809, 0.8449], ["Sc", 0.0453, 0.2684, 0.8598], ["O", 0.9649, 0.657, 0.7287], ["O", 0.0374, 0.4024, 0.5944], ["O", 0.4502, 0.9214, 0.6698], ["O", 0.7325, 0.397, 0.7981], ["Zr", 0.1672, 0.0995, 0.695], ["Sc", 0.0255, 0.7864, 0.6481], ["O", 0.1837, 0.3077, 0.3585], ["O", 0.4881, 0.4062, 0.8184], ["Sc", 0.0625, 0.5263, 0.7557], ["O", 0.5223, 0.7679, 0.4233], ["O", 0.4876, 0.9522, 0.5581], ["O", 0.2087, 0.4837, 0.7289], ["Sc", 0.8538, 0.3219, 0.6275], ["Zr", 0.8517, 0.9075, 0.5587], ["O", 0.0095, 0.4103, 0.8276], ["O", 0.8337, 0.7436, 0.5113], ["O", 0.6316, 0.8857, 0.8677], ["Zr", 0.301, 0.9994, 0.3073], ["O", 0.6914, 0.5112, 0.464], ["O", 0.8384, 0.1625, 0.883], ["O", 0.3116, 0.3175, 0.6979], ["Sc", 0.3042, 0.0142, 0.4448], ["Sc", 0.1843, 0.3805, 0.648], ["Sc", 0.4361, 0.5863, 0.574], ["O", 0.551, 0.3453, 0.5466], ["O", 0.5097, 0.2007, 0.4486], ["O", 0.6767, 0.3083, 0.3418], ["Sc", 0.5702, 0.1216, 0.6998], ["O", 0.9717, 0.974, 0.3562], ["O", 0.7662, 0.2592, 0.5467], ["Zr", 0.8276, 0.9658, 0.8524], ["O", 0.9946, 0.5099, 0.3612], ["O", 0.2668, 0.1118, 0.3713], ["O", 0.4662, 0.5365, 0.4829], ["O", 0.8055, 0.7782, 0.8511], ["O", 0.2034, 0.8078, 0.4574], ["O", 0.2085, 0.9332, 0.684], ["Zr", 0.8427, 0.1601, 0.4949], ["O", 0.9509, 0.5874, 0.5342], ["O", 0.9539, 0.6959, 0.4136], ["Sc", 0.6149, 0.5973, 0.3125], ["O", 0.1632, 0.7624, 0.5918], ["O", 0.5725, 0.5286, 0.6182], ["O", 0.3396, 0.162, 0.2643], ["O", 0.0149, 0.0647, 0.8923], ["O", 0.9461, 0.1635, 0.4163], ["Sc", 0.6679, 0.6939, 0.4607], ["Sc", 0.3477, 0.4239, 0.7785], ["O", 0.2163, 0.2835, 0.8404], ["Zr", 0.181, 0.0885, 0.8512], ["O", 0.8277, 0.7024, 0.6209], ["O", 0.7356, 0.1186, 0.6585], ["O", 0.9524, 0.1305, 0.7935], ["O", 0.3348, 0.0529, 0.5297], ["Sc", 0.7695, 0.4781, 0.718], ["O", 0.3969, 0.8979, 0.2724], ["Zr", 0.5262, 0.263, 0.8074], ["O", 0.7767, 0.5695, 0.3285], ["Sc", 0.5781, 0.7187, 0.8081], ["O", 0.4145, 0.9874, 0.3741], ["O", 0.4955, 0.8187, 0.7699], ["O", 0.1195, 0.8293, 0.3208], ["O", 0.343, 0.8953, 0.8524], ["O", 0.6623, 0.0069, 0.3508], ["O", 0.315, 0.38, 0.5884], ["O", 0.0403, 0.9221, 0.5785], ["O", 0.1309, 0.4854, 0.4666], ["O", 0.4509, 0.0606, 0.7687], ["O", 0.9833, 0.9195, 0.7096], ["O", 0.489, 0.4237, 0.3757], ["Sc", 0.3269, 0.9593, 0.6096], ["O", 0.4825, 0.6011, 0.736], ["Sc", 0.3368, 0.5963, 0.4425], ["Sc", 0.1772, 0.1145, 0.5419], ["O", 0.2709, 0.5848, 0.6224], ["O", 0.6197, 0.1762, 0.8563], ["Zr", 0.3456, 0.3123, 0.3162], ["O", 0.5159, 0.732, 0.6447], ["O", 0.3723, 0.1494, 0.8806], ["O", 0.7429, 0.0171, 0.5562], ["O", 0.273, 0.1387, 0.6201], ["O", 0.726, 0.6275, 0.7401], ["O", 0.7328, 0.7512, 0.3784], ["O", 0.6223, 0.7611, 0.5451], ["Zr", 0.1093, 0.1304, 0.4111], ["O", 0.4554, 0.4639, 0.2665], ["O", 0.2708, 0.2442, 0.4709], ["Zr", 0.4785, 0.3673, 0.4621], ["Sc", 0.7918, 0.9561, 0.3831], ["Sc", 0.0258, 0.3742, 0.3978], ["O", 0.7758, 0.9064, 0.6466], ["O", 0.5089, 0.1588, 0.6206], ["Zr", 0.3687, 0.6902, 0.7092], ["Sc", 0.6664, 0.6912, 0.6716], ["O", 0.9927, 0.1114, 0.5301], ["O", 0.2584, 0.1164, 0.7709], ["Sc", 0.0333, 0.7854, 0.4983], ["Sc", 0.8148, 0.4788, 0.3962], ["Sc", 0.5642, 0.8747, 0.4959], ["O", 0.5593, 0.3045, 0.7119], ["Zr", 0.8505, 0.0577, 0.7154], ["O", 0.7723, 0.4413, 0.6291], ["Sc", 0.545, 0.9817, 0.8244], ["H", 0.6771, 0.349, 0.3054], ["H", 0.462, 0.6663, 0.2676], ["H", 0.3876, 0.8664, 0.2329], ["H", 0.7831, 0.8236, 0.248], ["H", 0.3868, 0.0743, 0.8894], ["H", 0.3929, 0.5406, 0.8818], ["H", 0.3017, 0.8108, 0.873], ["H", 0.778, 0.1571, 0.9134]]}, "structure_after_r2scan": {"lattice_angstrom": [[11.424, 0.0, 0.0], [-5.712, 9.894, 0.0], [0.0, 0.0, 23.089]], "sites_fractional": [["W", 0.1664, 0.7656, 0.0711], ["Se", 0.834, 0.4324, 0.9985], ["Se", 0.8357, 0.4343, 0.1437], ["W", 0.3376, 0.102, 0.0723], ["Se", 0.001, 0.7662, 0.9979], ["Se", 0.0005, 0.766, 0.1435], ["W", 0.1688, 0.2662, 0.071], ["Se", 0.8325, 0.9311, 0.9992], ["Se", 0.8347, 0.9329, 0.1429], ["W", 0.3335, 0.599, 0.0711], ["Se", 0.0033, 0.2672, 0.9988], ["Se", 0.0018, 0.2665, 0.1431], ["W", 0.5004, 0.9313, 0.0722], ["Se", 0.1679, 0.6001, 0.9983], ["Se", 0.1672, 0.5995, 0.1436], ["W", 0.5016, 0.4327, 0.0713], ["Se", 0.1721, 0.0996, 1.0], ["Se", 0.1678, 0.0995, 0.1437], ["W", 0.6664, 0.7647, 0.0713], ["Se", 0.3352, 0.4332, 0.9986], ["Se", 0.3343, 0.4325, 0.1434], ["W", 0.8346, 0.0996, 0.071], ["Se", 0.4998, 0.7656, 0.999], ["Se", 0.5002, 0.7639, 0.1439], ["W", 0.6681, 0.2673, 0.0719], ["Se", 0.3353, 0.9337, 1.0], ["Se", 0.3323, 0.9326, 0.1436], ["W", 0.8345, 0.5999, 0.0707], ["Se", 0.503, 0.2672, 0.999], ["Se", 0.5032, 0.2687, 0.1448], ["W", 0.0016, 0.9324, 0.0707], ["Se", 0.6672, 0.5992, 0.9982], ["Se", 0.6674, 0.5982, 0.1433], ["W", 0.0017, 0.4335, 0.0709], ["Se", 0.6652, 0.0986, 0.0006], ["Se", 0.6684, 0.0998, 0.1441], ["O", 0.2938, 0.6479, 0.3708], ["O", 0.6342, 0.0448, 0.4688], ["O", 0.3528, 0.6617, 0.5184], ["O", 0.8294, 0.2776, 0.4296], ["Sc", 0.4781, 0.8088, 0.3468], ["O", 0.2201, 0.703, 0.7473], ["Zr", 0.5606, 0.1416, 0.5315], ["Zr", 0.4538, 0.3032, 0.6329], ["O", 0.805, 0.739, 0.2634], ["Zr", 0.7605, 0.5278, 0.558], ["O", 0.0346, 0.1621, 0.675], ["O", 0.112, 0.9651, 0.4621], ["Zr", 0.151, 0.5745, 0.5538], ["Sc", 0.2512, 0.8871, 0.7701], ["O", 0.5323, 0.6962, 0.295], ["Zr", 0.8978, 0.7668, 0.7756], ["O", 0.0892, 0.8784, 0.8178], ["O", 0.7676, 0.8659, 0.7667], ["Zr", 0.9235, 0.7544, 0.3383], ["Zr", 0.6034, 0.9118, 0.6224], ["O", 0.778, 0.9104, 0.4667], ["Sc", 0.1364, 0.6738, 0.3843], ["O", 0.7065, 0.0828, 0.7642], ["O", 0.8872, 0.3619, 0.7163], ["Sc", 0.7993, 0.2576, 0.8113], ["Sc", 0.6309, 0.1236, 0.3905], ["O", 0.3899, 0.5652, 0.843], ["Sc", 0.0407, 0.2537, 0.861], ["O", 0.9627, 0.6422, 0.7275], ["O", 0.0377, 0.3891, 0.5951], ["O", 0.4472, 0.9048, 0.6707], ["O", 0.7265, 0.3802, 0.7977], ["Zr", 0.166, 0.0842, 0.6944], ["Sc", 0.0234, 0.7673, 0.6482], ["O", 0.1991, 0.2799, 0.3496], ["O", 0.4823, 0.3884, 0.818], ["Sc", 0.0604, 0.5097, 0.7552], ["O", 0.5259, 0.7428, 0.4241], ["O", 0.4843, 0.9314, 0.5588], ["O", 0.2064, 0.4682, 0.7276], ["Sc", 0.8531, 0.3058, 0.6273], ["Zr", 0.8465, 0.8807, 0.5606], ["O", 0.0048, 0.3941, 0.8272], ["O", 0.833, 0.7233, 0.5093], ["O", 0.6288, 0.8696, 0.8676], ["Zr", 0.312, 0.9708, 0.3054], ["O", 0.694, 0.4909, 0.4625], ["O", 0.8326, 0.1464, 0.8825], ["O", 0.3107, 0.302, 0.6962], ["Sc", 0.3061, 0.9902, 0.4441], ["Sc", 0.1837, 0.3636, 0.6471], ["Sc", 0.4367, 0.566, 0.5727], ["O", 0.5526, 0.3267, 0.5452], ["O", 0.5108, 0.1788, 0.4478], ["O", 0.6691, 0.2864, 0.3424], ["Sc", 0.5689, 0.106, 0.7001], ["O", 0.9796, 0.9561, 0.3523], ["O", 0.7656, 0.2333, 0.5473], ["Zr", 0.8257, 0.952, 0.8534], ["O", 0.9926, 0.4866, 0.3619], ["O", 0.2799, 0.0883, 0.3688], ["O", 0.4659, 0.5131, 0.4825], ["O", 0.8115, 0.7685, 0.8528], ["O", 0.203, 0.7845, 0.4591], ["O", 0.2048, 0.9167, 0.6841], ["Zr", 0.8419, 0.1314, 0.4956], ["O", 0.9514, 0.5723, 0.5352], ["O", 0.9558, 0.6751, 0.4128], ["Sc", 0.625, 0.5778, 0.3097], ["O", 0.1653, 0.7419, 0.5952], ["O", 0.5712, 0.5096, 0.6183], ["O", 0.3559, 0.1332, 0.2621], ["O", 0.0139, 0.0572, 0.8936], ["O", 0.9587, 0.1454, 0.418], ["Sc", 0.6676, 0.6738, 0.4587], ["Sc", 0.344, 0.4083, 0.7772], ["O", 0.2121, 0.271, 0.8397], ["Zr", 0.1775, 0.0773, 0.8506], ["O", 0.8254, 0.6908, 0.6193], ["O", 0.7357, 0.1026, 0.6586], ["O", 0.9511, 0.1138, 0.7938], ["O", 0.3346, 0.0335, 0.5288], ["Sc", 0.7659, 0.462, 0.7182], ["O", 0.4067, 0.868, 0.2718], ["Zr", 0.5202, 0.2452, 0.8073], ["O", 0.7864, 0.5519, 0.3259], ["Sc", 0.5743, 0.7042, 0.8077], ["O", 0.4194, 0.959, 0.3748], ["O", 0.4936, 0.8033, 0.769], ["O", 0.1273, 0.8054, 0.3213], ["O", 0.3401, 0.8746, 0.8522], ["O", 0.6691, 0.9863, 0.3522], ["O", 0.3144, 0.3612, 0.5867], ["O", 0.0421, 0.8981, 0.5751], ["O", 0.1319, 0.4691, 0.4663], ["O", 0.4476, 0.0437, 0.7682], ["O", 0.9808, 0.9063, 0.7093], ["O", 0.4979, 0.4082, 0.375], ["Sc", 0.3243, 0.9418, 0.6096], ["O", 0.4808, 0.5865, 0.7349], ["Sc", 0.3383, 0.5732, 0.4425], ["Sc", 0.1732, 0.0934, 0.5395], ["O", 0.2733, 0.5667, 0.6213], ["O", 0.6147, 0.1596, 0.8562], ["Zr", 0.3653, 0.2867, 0.3127], ["O", 0.5148, 0.7157, 0.6428], ["O", 0.3643, 0.1257, 0.8805], ["O", 0.7353, 0.9887, 0.5561], ["O", 0.2694, 0.1202, 0.6186], ["O", 0.7245, 0.6128, 0.7404], ["O", 0.7409, 0.7344, 0.3771], ["O", 0.6233, 0.7355, 0.5428], ["Zr", 0.1228, 0.1142, 0.4036], ["O", 0.4767, 0.4365, 0.2624], ["O", 0.2715, 0.2242, 0.4682], ["Zr", 0.4806, 0.3463, 0.4607], ["Sc", 0.8025, 0.9392, 0.3828], ["Sc", 0.0198, 0.3515, 0.4003], ["O", 0.7717, 0.8874, 0.6479], ["O", 0.5071, 0.1406, 0.6203], ["Zr", 0.3661, 0.6748, 0.7077], ["Sc", 0.6619, 0.6733, 0.6717], ["O", 0.9873, 0.0882, 0.5354], ["O", 0.2588, 0.1059, 0.7703], ["Sc", 0.0314, 0.768, 0.4963], ["Sc", 0.8129, 0.4605, 0.3954], ["Sc", 0.5606, 0.8509, 0.4972], ["O", 0.5568, 0.2876, 0.7113], ["Zr", 0.8507, 0.0412, 0.7158], ["O", 0.772, 0.4263, 0.6285], ["Sc", 0.5423, 0.9656, 0.8244], ["H", 0.684, 0.3214, 0.3036], ["H", 0.4639, 0.6424, 0.2667], ["H", 0.4239, 0.8498, 0.2329], ["H", 0.798, 0.8138, 0.2481], ["H", 0.3793, 0.051, 0.8897], ["H", 0.3854, 0.523, 0.8797], ["H", 0.3014, 0.7869, 0.8702], ["H", 0.7647, 0.1378, 0.9099]]}, "definitions": "The barrier for holes is the channel's valence edge less the insulator's, and that for electrons is the insulator's conduction edge less the channel's. By our own rule, the glass's valence edge passes over one filled level for every 20 anions, which in oxides usually puts it 0.2 to 0.7 eV under the highest, and with nitrogen can put it further. Its conduction edge passes over up to as many empty levels that are spread over fewer than ten atoms.", "run_times": ["r²SCAN and HSE06 on the channel in our DFT code, 2 runs (3 to 12 atoms): 24 to 45 s each on 16 vCPUs (AMD EPYC, Intel Xeon).", "melt, quench and vibrations of the glass with PET-MAD, 6 runs (108 atoms): 1,836 to 2,384 s each on 4 vCPUs (AMD EPYC).", "r²SCAN relaxation of the glass in our DFT code, 6 runs (108 atoms): 117 to 609 s each on 16 vCPUs (AMD EPYC, Intel Xeon).", "levels of the glass in our DFT code, once with HSE06 and twice with dielectric-dependent PBE0, 6 runs (108 atoms): 247 to 283 s each on 16 vCPUs (AMD EPYC).", "melt and quench of the film with PET-MAD, 16 runs (139 atoms): 2,027 to 5,339 s each on 4 vCPUs (AMD EPYC).", "relaxation of the sheet on the film with PET-MAD and D3, 16 runs (175 atoms): 503 to 1,194 s each on 4 vCPUs (AMD EPYC).", "r²SCAN+rVV10 relaxation of the stack in our DFT code, 16 runs (175 atoms): 86 to 347 s each on 16 vCPUs (AMD EPYC)."]}